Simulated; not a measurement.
{"formula": "K2ReH9", "space_group": "P-62m", "property": "Raman spectrum", "method": {"name": "harmonic modes at Γ, from force constants, Born charges and Raman tensors by perturbation theory in r²SCAN, with Placzek's formula for a powder's areas at 532 nm and 300 K, off resonance", "program": "The DFT code, with our own scripts for the modes, their symmetries and their areas", "known_error": "In our tests on 40 insulators, half of 110 measured Raman lines were met within 1.4%, and nine in ten within 7%; the line of largest area was the one that is measured strongest in 8 of 10 crystals (whose spectra we took from memory), and no efficiency was set against a measured one."}, "notes": ["Strongest means of largest area. Widths aren't calculated, and a narrow line may stand taller.", "Only a few kinds of bond are examined in naming a mode's motion, so it may also stretch others.", "Polar modes are given at their transverse frequencies, with only the Raman area that is scattered within about 15 cm⁻¹ of those. Their longitudinal and oblique waves scatter at other frequencies, and are left out of the lines, the total and the shares.", "Stability away from Γ wasn't calculated.", "The values leave out spin–orbit coupling.", "The remaining notes are on the crystal's structure and ground state.", "The gap in r²SCAN is typically 20 to 30% too narrow, by our tests.", "With spin–orbit coupling a gap in r²SCAN is usually too narrow, so it needn't be nearer the real one than the gap without."], "values": {"lines_allowed_by_symmetry": 45, "strongest_line_cm-1": 2069, "strongest_line_percent_of_area": 32, "strongest_line_efficiency_1e-9_per_cm_per_sr": 270, "total_efficiency_1e-9_per_cm_per_sr": 830, "lines": [{"frequency_cm-1": 64, "symmetry": "E′", "area_percent_of_strongest": "<1", "kinetic_energy_and_motion": "Re 74%, K 22%; shifts ReH₉ groups"}, {"frequency_cm-1": 73, "symmetry": "E′", "area_percent_of_strongest": 4, "kinetic_energy_and_motion": "Re 49%, K 48%"}, {"frequency_cm-1": 77, "symmetry": "E′", "area_percent_of_strongest": "<1", "kinetic_energy_and_motion": "Re 54%, K 44%; shifts ReH₉ groups"}, {"frequency_cm-1": 82, "symmetry": "A1′", "area_percent_of_strongest": 2, "kinetic_energy_and_motion": "K 97%"}, {"frequency_cm-1": 84, "symmetry": "E″", "area_percent_of_strongest": 1, "kinetic_energy_and_motion": "K 100%"}, {"frequency_cm-1": 93, "symmetry": "E′", "area_percent_of_strongest": "<1", "kinetic_energy_and_motion": "K 84%, Re 15%"}, {"frequency_cm-1": 109, "symmetry": "E″", "area_percent_of_strongest": "<1", "kinetic_energy_and_motion": "K 98%"}, {"frequency_cm-1": 129, "symmetry": "E′", "area_percent_of_strongest": "<1", "kinetic_energy_and_motion": "K 85%"}, {"frequency_cm-1": 133, "symmetry": "E′", "area_percent_of_strongest": "<1", "kinetic_energy_and_motion": "K 85%"}, {"frequency_cm-1": 157, "symmetry": "A1′", "area_percent_of_strongest": "<1", "kinetic_energy_and_motion": "K 100%"}, {"frequency_cm-1": 219, "symmetry": "A1′", "area_percent_of_strongest": 7, "kinetic_energy_and_motion": "H 97%; turns ReH₉ groups"}, {"frequency_cm-1": 334, "symmetry": "E″", "area_percent_of_strongest": "<1", "kinetic_energy_and_motion": "H 100%; turns ReH₉ groups"}, {"frequency_cm-1": 335, "symmetry": "E″", "area_percent_of_strongest": "<1", "kinetic_energy_and_motion": "H 100%; turns ReH₉ groups"}, {"frequency_cm-1": 337, "symmetry": "E″", "area_percent_of_strongest": "<1", "kinetic_energy_and_motion": "H 98%; turns ReH₉ groups"}, {"frequency_cm-1": 395, "symmetry": "E′", "area_percent_of_strongest": 1, "kinetic_energy_and_motion": "H 99%; bends ReH₉ groups"}, {"frequency_cm-1": 461, "symmetry": "E′", "area_percent_of_strongest": 1, "kinetic_energy_and_motion": "H 99%; bends ReH₉ groups"}, {"frequency_cm-1": 469, "symmetry": "E′", "area_percent_of_strongest": "<1", "kinetic_energy_and_motion": "H 99%; bends ReH₉ groups"}, {"frequency_cm-1": 768, "symmetry": "E′", "area_percent_of_strongest": "<1", "kinetic_energy_and_motion": "H 98%; bends ReH₉ groups"}, {"frequency_cm-1": 788, "symmetry": "E′", "area_percent_of_strongest": "<1", "kinetic_energy_and_motion": "H 98%; bends ReH₉ groups"}, {"frequency_cm-1": 798, "symmetry": "E′", "area_percent_of_strongest": "<1", "kinetic_energy_and_motion": "H 98%; bends ReH₉ groups"}, {"frequency_cm-1": 861, "symmetry": "E″", "area_percent_of_strongest": 1, "kinetic_energy_and_motion": "H 100%; bends ReH₉ groups"}, {"frequency_cm-1": 862, "symmetry": "E″", "area_percent_of_strongest": "<1", "kinetic_energy_and_motion": "H 100%; bends ReH₉ groups"}, {"frequency_cm-1": 866, "symmetry": "E″", "area_percent_of_strongest": "<1", "kinetic_energy_and_motion": "H 100%; bends ReH₉ groups"}, {"frequency_cm-1": 965, "symmetry": "A1′", "area_percent_of_strongest": "<1", "kinetic_energy_and_motion": "H 100%; bends ReH₉ groups"}, {"frequency_cm-1": 1012, "symmetry": "A1′", "area_percent_of_strongest": 7, "kinetic_energy_and_motion": "H 100%; bends ReH₉ groups"}, {"frequency_cm-1": 1027, "symmetry": "E′", "area_percent_of_strongest": 7, "kinetic_energy_and_motion": "H 100%; bends ReH₉ groups"}, {"frequency_cm-1": 1029, "symmetry": "E′", "area_percent_of_strongest": 10, "kinetic_energy_and_motion": "H 100%; bends ReH₉ groups"}, {"frequency_cm-1": 1030, "symmetry": "E′", "area_percent_of_strongest": 12, "kinetic_energy_and_motion": "H 100%; bends ReH₉ groups"}, {"frequency_cm-1": 1033, "symmetry": "A1′", "area_percent_of_strongest": 24, "kinetic_energy_and_motion": "H 100%; bends ReH₉ groups"}, {"frequency_cm-1": 1041, "symmetry": "E″", "area_percent_of_strongest": 13, "kinetic_energy_and_motion": "H 100%; bends ReH₉ groups"}, {"frequency_cm-1": 1043, "symmetry": "E″", "area_percent_of_strongest": 2, "kinetic_energy_and_motion": "H 100%; bends ReH₉ groups"}, {"frequency_cm-1": 1074, "symmetry": "E″", "area_percent_of_strongest": 11, "kinetic_energy_and_motion": "H 100%; bends ReH₉ groups"}, {"frequency_cm-1": 1884, "symmetry": "E′", "area_percent_of_strongest": 1, "kinetic_energy_and_motion": "H 99%; stretches Re–H antisymmetrically"}, {"frequency_cm-1": 1893, "symmetry": "E′", "area_percent_of_strongest": "<1", "kinetic_energy_and_motion": "H 99%; stretches Re–H antisymmetrically"}, {"frequency_cm-1": 1924, "symmetry": "E′", "area_percent_of_strongest": "<1", "kinetic_energy_and_motion": "H 98%; stretches Re–H antisymmetrically"}, {"frequency_cm-1": 1925, "symmetry": "E″", "area_percent_of_strongest": 8, "kinetic_energy_and_motion": "H 100%; stretches Re–H antisymmetrically"}, {"frequency_cm-1": 1927, "symmetry": "E″", "area_percent_of_strongest": 9, "kinetic_energy_and_motion": "H 100%; stretches Re–H antisymmetrically"}, {"frequency_cm-1": 1964, "symmetry": "E″", "area_percent_of_strongest": 9, "kinetic_energy_and_motion": "H 100%; stretches Re–H antisymmetrically"}, {"frequency_cm-1": 1976, "symmetry": "A1′", "area_percent_of_strongest": 14, "kinetic_energy_and_motion": "H 100%; stretches Re–H antisymmetrically"}, {"frequency_cm-1": 1983, "symmetry": "A1′", "area_percent_of_strongest": 2, "kinetic_energy_and_motion": "H 100%; stretches Re–H antisymmetrically"}, {"frequency_cm-1": 2012, "symmetry": "E′", "area_percent_of_strongest": 11, "kinetic_energy_and_motion": "H 100%; stretches Re–H antisymmetrically"}, {"frequency_cm-1": 2013, "symmetry": "E′", "area_percent_of_strongest": "<1", "kinetic_energy_and_motion": "H 99%; stretches Re–H antisymmetrically"}, {"frequency_cm-1": 2033, "symmetry": "E′", "area_percent_of_strongest": 22, "kinetic_energy_and_motion": "H 99%; stretches Re–H antisymmetrically"}, {"frequency_cm-1": 2069, "symmetry": "A1′", "area_percent_of_strongest": 100, "kinetic_energy_and_motion": "H 100%; stretches Re–H symmetrically"}, {"frequency_cm-1": 2079, "symmetry": "A1′", "area_percent_of_strongest": 26, "kinetic_energy_and_motion": "H 100%; stretches Re–H symmetrically"}], "optical_modes_by_where_symmetry_allows_them": {"Raman": "10A1′ + 14E″", "infrared": "10A2″", "Raman and infrared": "21E′", "neither Raman nor infrared": "6A1″ + 9A2′"}, "mean_electronic_permittivity": 2.69}, "structure": {"cell": {"a": 9.508, "c": 5.516}, "sites": [["K", "3f", 0.408, 0, 0], ["K", "3g", 0.7372, 0, 0.5], ["Re", "1a", 0, 0, 0], ["Re", "2d", "1/3", "2/3", 0.5], ["H", "3f", 0.8241, 0, 0], ["H", "6i", 0.1271, 0, 0.2155], ["H", "6k", 0.1435, 0.51, 0.5], ["H", "12l", 0.2228, 0.6909, 0.2786]], "relaxed_in": "r²SCAN", "starting_structure": "a measured one from the Crystallography Open Database"}, "measured": ["The measured highest Raman-active phonon that isn't an LO mode is 1994 cm⁻¹, at room temperature, by Raman spectroscopy, on a powder (Wanene, thesis, 2011).", "A measured frequency includes anharmonicity, which a harmonic one leaves out, and a mode that the measurement doesn't see can lie higher."], "ground_state": {"method": "r²SCAN", "program": "dft", "energy_above_hull_meV_per_atom": 0, "magnetic_order": "none"}, "notes_on_the_results": {"notes": ["In the vibration at 2069 cm⁻¹, with the largest move of an atom taken as 0.1 Å, the first-order changes of length include +0.01 to +0.10 Å for Re–H (1.67 to 1.70 Å long, and changing most at 1.67) and −0.04 to 0.00 Å for K–H (2.67 to 3.08 Å long, and changing most at 3.01).", "For the three strongest lines, the sites with at least 15% of the kinetic energy are: H3 (69%) and H4 (30%) in the A1′ line at 2069 cm⁻¹; H2 (59%) and H1 (40%) in the A1′ line at 2079 cm⁻¹; H4 (100%) in the A1′ line at 1033 cm⁻¹. An element's sites are numbered in the structure's order."]}, "run_times": {"this_property": ["r²SCAN DFPT Γ-point phonons, permittivity and Born charges with their ground state (36 atoms, 36 k-points, further k-points of its own for the field's response): 45 s on 16 vCPUs (AMD EPYC).", "r²SCAN DFPT Raman tensors and χ⁽²⁾ with their ground state (36 atoms, 12 k-points, further k-points of its own for the field's response): 68 s on 16 vCPUs (AMD EPYC).", "Together these used 30 vCPU-minutes."]}}